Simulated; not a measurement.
{"formula": "CuCr2O7·2H2O", "space_group": "P2_1/c", "property": "relaxed structure and formation energy", "method": {"name": "r²SCAN+rVV10", "program": "dft", "known_error": "On layered crystals in our tests, it missed measured formation enthalpies by 0.08 eV per atom and volumes by 1.9% on average. Its competing phases and elements may have used any of our builds. Put on one zero, their energies agreed within 0.13 meV per atom in nine of ten, but about one magnetic run in fifty ended in another state."}, "notes": ["The hull is built from a list of measured and predicted phases of these elements, in the same method. Most of those were relaxed by a learned potential and then loosely by DFT, which in a few left the potential's cell as it was.", "In our tests the cohesive energies of 22 transition metals missed by 0.4 eV per atom on average, and a compound carries its elements' errors in proportion.", "The formation energy leaves out zero-point energy, which matters with so much hydrogen.", "A label such as Cr1 counts that element's sites, in the structure's order.", "Our list of phases has no other structure of this formula, so none was compared.", "Without a U, the gap in r²SCAN+rVV10 of a compound with moments on an open d shell can be several times too narrow.", "r²SCAN+rVV10 can choose the wrong magnetic order, or give one to a crystal that really has none."], "caution": "Some of these results are doubtful; see the notes after them.", "structure": {"cell": {"a": 7.214, "b": 7.464, "c": 13.065, "beta": 106.54}, "sites": [["Cu", "4e", 0.175, 0.1351, 0.3811], ["Cr", "4e", 0.2927, 0.5129, 0.2818], ["Cr", "4e", 0.3227, 0.7477, 0.4876], ["O", "4e", 0.151, 0.124, 0.8252], ["O", "4e", 0.1505, 0.6052, 0.9309], ["O", "4e", 0.1585, 0.6313, 0.1871], ["O", "4e", 0.1755, 0.2219, 0.5216], ["O", "4e", 0.1948, 0.046, 0.2438], ["O", "4e", 0.2287, 0.5921, 0.5396], ["O", "4e", 0.4115, 0.6512, 0.3892], ["O", "4e", 0.452, 0.0924, 0.7437], ["O", "4e", 0.5019, 0.6609, 0.0723], ["H", "4e", 0.0636, 0.1807, 0.5439], ["H", "4e", 0.0943, 0.5429, 0.7131], ["H", "4e", 0.1852, 0.148, 0.0312], ["H", "4e", 0.3203, -0.01, 0.2484]], "relaxed_in": "r²SCAN+rVV10", "before_relaxation": {"source": "a measured one from the Crystallography Open Database", "space_group": "P2_1/c", "cell": {"a": 7.445, "b": 7.614, "c": 13.335, "beta": 106.73}, "sites": [["Cu", "4e", 0.1755, 0.1326, 0.3797], ["Cr", "4e", 0.29, 0.5117, 0.284], ["Cr", "4e", 0.32, 0.7482, 0.4856], ["O", "4e", 0.1536, 0.127, 0.8259], ["O", "4e", 0.1541, 0.6067, 0.9284], ["O", "4e", 0.1576, 0.6312, 0.1919], ["O", "4e", 0.1737, 0.22, 0.5178], ["O", "4e", 0.1957, 0.0438, 0.2442], ["O", "4e", 0.2266, 0.5994, 0.5389], ["O", "4e", 0.4104, 0.648, 0.3903], ["O", "4e", 0.4452, 0.0879, 0.7443], ["O", "4e", 0.4956, 0.6607, 0.069], ["H", "4e", 0.071, 0.187, 0.534], ["H", "4e", 0.075, 0.523, 0.697], ["H", "4e", 0.219, 0.177, 0.017], ["H", "4e", 0.298, 0.017, 0.243]]}}, "values": {"formation_energy_eV_per_atom": -1.381, "energy_above_hull_meV_per_atom": 0, "cohesive_energy_eV_per_atom": 4.29, "band_gap_eV": 1.35, "gap_is_direct": false, "least_direct_gap_eV": 1.38, "density_g_per_cm3": 3.11, "volume_Å3_per_atom": 10.54, "magnetic_order": "ferromagnetic", "kind_of_order_is_decided_in_this_method": false, "net_moment_μB_per_formula_unit": 1.0, "dimensions_of_bonding": 2, "is_polar": false, "nearest_neighbours_Å": {"O–H": 0.98, "Cr–O": 1.58, "Cu–O": 1.93}, "neighbours": {"Cu": "6 O (4 at 1.93 to 1.96 and 2 at 2.24 to 2.32 Å) [CuO₆ octahedron, uneven bonds, angles 84 to 100°]", "Cr1 and Cr2": "4 O at 1.58 to 1.76 Å [CrO₄ tetrahedron, uneven bonds]", "O1 and O2": "1 Cr at 1.66 to 1.67 Å and 1 Cu at 1.93 Å (Cr–O–Cu 129 to 135°)", "O3 and O9": "1 Cr at 1.60 Å and 1 Cu at 2.24 to 2.32 Å (Cr–O–Cu 130 to 143°)", "O4 and O5": "2 H at 0.98 Å (107 to 108° apart) and 1 Cu at 1.95 to 1.96 Å", "O6 and O8": "1 Cr at 1.58 to 1.59 Å", "O7": "2 Cr at 1.75 and 1.76 Å (129° apart)", "H1, H2 and H3": "1 O at 0.98 Å, facing 1 O at 1.76 to 1.82 Å (O–H···O 153 to 174°)", "H4": "1 O at 0.98 Å, facing 1 O at 1.73 Å (O–H···O 176°)"}, "shortest_distances_of_other_pairs_Å": {"Cr–Cr": 3.16, "Cu–Cr": 3.25}, "lowest_mixture_of_other_formulas": [{"formula": "H2O", "space_group": "R-3", "share_of_atoms": 0.375, "formation_energy_eV_per_atom": -1.067, "structure_is_from": "the Materials Project"}, {"formula": "CuCrO4", "space_group": "Cmcm", "share_of_atoms": 0.375, "formation_energy_eV_per_atom": -1.468, "structure_is_from": "the Materials Project"}, {"formula": "CrO2", "space_group": "P4_2/mnm", "share_of_atoms": 0.188, "formation_energy_eV_per_atom": -2.245, "structure_is_from": "the Materials Project"}, {"formula": "O2", "space_group": "C2/m", "share_of_atoms": 0.062, "formation_energy_eV_per_atom": -0.068, "structure_is_from": "the Materials Project"}], "energy_above_that_mixture_meV_per_atom": -5}, "measured": ["Measured at an unlisted temperature: a = 7.445 Å, b = 7.614 Å, c = 13.335 Å and β = 106.73° (Blum and Guitel, Acta Crystallographica B 36, 667, 1980; COD 2106257). The relaxed volume is 6.8% smaller. In the measured cell, the relaxed fractional coordinates put every atom but H within 0.07 Å of its measured place, and every H within 0.42 Å. A measured place of H is often rough, above all where it was found with X-rays, which hardly see H and put it too near the atom that it is bonded to.", "Measured on CuCr2O7(H2O)2 (P-1): density 2.283 g/cm³.", "Measured on CuCr2O7(H2O)2 (P-1): density 2.286 g/cm³ (triclinic).", "Measured: volume 11.31 Å³/atom (diffraction)."], "notes_on_the_results": {"notes": ["DFT reaches this structure both by itself and after a learned potential has taken the relaxation's first steps. No distortion of lower symmetry was looked for, except any that an order of spins or orbitals brings, so the crystal may be unstable against one.", "Another state ties with parallel spins, which are shown by convention.", "The lowest orders that were compared lie within 1 meV per magnetic atom of each other, so in this method the crystal would order only below about 10 K, if at all, unless other pairs of spins couple more strongly.", "Its volume ends 7% smaller than in the measured structure from which it began. The calculation leaves out thermal and zero-point expansion.", "Through its 6 O, Cu shares corners with 4 Cr. Through its 4 O, each Cr shares corners with 2 Cu and 1 Cr (Cr–O–Cr 129°).", "The strongest bonds, judged by their lengths, form layers, and the shortest contact between those is O–H at 1.73 Å. Between atoms other than H it is O–O at 2.71 Å.", "The formation energy is relative to fcc Cu, antiferromagnetic bcc Cr, O₂ molecules and H₂ molecules.", "The relaxed crystal is itself among the listed phases, and the Materials Project or the COD lists a sample in its space group.", "The magnetic order is undecided, since the lowest states are too close to rank with confidence.", "The band gap is indirect, from a point near k = (0.5, 0.17, 0) to the zone-boundary point k = (0, 0.5, 0). Both edges of the gap belong to the minority spin. The least direct gap within one spin lies at a point near k = (0.5, 0.25, 0). Here k is in the reciprocal axes of the conventional cell."]}, "run_times": {"relaxation_and_ground_state": ["The learned potential PET-OMat, first guess at the structure, which DFT may not use (64 atoms): 25 s on 4 vCPUs (Intel Xeon).", "r²SCAN+rVV10 single point, 19 runs: from 10 s (64 atoms, 18 k-points, light settings) to 73 s (128 atoms, 12 k-points, spin-polarised, light settings) on 16 vCPUs (AMD EPYC), summing to 11 min.", "r²SCAN+rVV10 relaxation, 7 runs (spin-polarised): from 27 s (64 atoms, 18 k-points, 2 steps) to 2.4 min (128 atoms, 36 k-points, 2 steps) on 16 vCPUs (AMD EPYC), summing to 8.6 min.", "r²SCAN+rVV10 single point with band energies, 2 runs (64 atoms, 72 k-points, spin-polarised): 82 s (bands at 30 k-points) and 1.7 min (bands at 70 k-points) on 16 vCPUs (AMD EPYC).", "Together these used 6.1 vCPU-hours."]}}